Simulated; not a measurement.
{"series": "Knocking atoms off bare TiN(100), then modified (added O: 12 in the cell, or 16.8 per nm²), along the normal", "what_changes": "the kicked atoms", "about": "These values are gathered from the members' own records, and the series may have further members that aren't given here. A pair of members is compared in the methods that have both. The methods disagree on it if two put it in opposite orders, each by more than any stated margin, and it's otherwise too close to tell if one is within that margin. Signs are counted likewise. A percentage is null where the mean size is within the margin. Agreement between methods doesn't show that they're right.", "quantities": [{"quantity": "the frozen removal energy, in eV", "methods_and_checks": ["In VASP, on few k-points. The energy to take the kicked atoms far away with every atom frozen, theirs and the slab's, as single points on the r²SCAN structure. The slab and the free atoms are each neutral, and each the lowest that a few starting spins led to. The other methods start from r²SCAN's electronic states, and only rVV10 has long-range dispersion. Nothing relaxes, so it's more than a desorption energy. It can't be measured."], "members": [{"member": "N from atom 45, with 1 bond to N", "note": "Its own record lists doubts.", "r²SCAN": 9.32, "r²SCAN+rVV10": 9.37, "PBEsol": 10.5, "RPBE": 9.71}, {"member": "O from atom 68, with 2 bonds to Ti", "r²SCAN": 8.65, "r²SCAN+rVV10": 8.74, "PBEsol": 9.0, "RPBE": 8.07}], "agreement": {"margin": 0.1, "all methods": {"on_each_member's_sign": {"agree": 2, "disagree": 0}, "on_each_pair's_order": {"agree": 1, "disagree": 0}}, "r²SCAN+rVV10 against r²SCAN": {"on_each_member's_sign": {"agree": 2, "disagree": 0}, "on_each_pair's_order": {"agree": 1, "disagree": 0}, "mean_difference": 0.07, "mean_absolute_difference_as_percent_of_the_mean_size": 0.8, "mean_absolute_difference_in_changes_between_members_as_percent_of_their_mean_size": 6.0}, "PBEsol against r²SCAN": {"on_each_member's_sign": {"agree": 2, "disagree": 0}, "on_each_pair's_order": {"agree": 1, "disagree": 0}, "mean_difference": 0.765, "mean_absolute_difference_as_percent_of_the_mean_size": 8.5, "mean_absolute_difference_in_changes_between_members_as_percent_of_their_mean_size": 123.9}, "RPBE against r²SCAN": {"on_each_member's_sign": {"agree": 2, "disagree": 0}, "on_each_pair's_order": {"agree": 1, "disagree": 0}, "mean_difference": -0.095, "mean_absolute_difference_as_percent_of_the_mean_size": 5.4, "mean_absolute_difference_in_changes_between_members_as_percent_of_their_mean_size": 144.8}}}]}